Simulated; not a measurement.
{"formula": "GdMg3", "space_group": "Fm-3m", "property": "surface energy and work function", "of": {"face": "(1 1 1)", "terminations": ["Gd, with Mg at 1.05 Å beneath it as cut", "Mg, with Mg at 1.06 Å and Mg at 2.12 Å beneath it as cut"]}, "method": {"name": "r²SCAN on a slab", "program": "dft", "known_error": "In our r²SCAN tests on four faces of Fe and Ni, work functions were 0.25 to 1.0 eV too low, and Fe's mean surface energy matched measurement; other magnets' are untested."}, "notes": ["The slab was started in the crystal's magnetic order, and no other was tried at the face.", "The surface stress is rough: in our test on one face of a metal, it went from 0.8 to 1.9 N/m with the mesh and the thickness.", "The moments are sizes, for each element's outermost atoms, however deep those lie. Each is within a sphere whose radius is about 0.4 of its atom's shortest bond, so a change in that bond at the face changes the value by that alone.", "The cut breaks 30.0 Gd–Mg (3.17 to 3.67 Å) and 21.4 Mg–Mg (3.16 to 3.66 Å) bonds per nm², for the two new faces together.", "The slab's two sides differ, so its energy and stress are their means, and any pair of numbers is in the order of the terminations.", "The slab is bare and stoichiometric. A learned potential (PET-OMat, with Tb for Gd) chose its cut and starting positions, from which r²SCAN relaxed it, with its middle held. A reconstruction may have been missed, and no other thickness was tried.", "The remaining notes are on the crystal's structure and ground state.", "A real form can lie above another if it is made at high pressure or temperature. DFT can also misrank two forms, as r²SCAN puts rutile above anatase, and hcp Co above bcc.", "r²SCAN can choose the wrong magnetic order in a metal."], "caution": "The crystal's structure or ground state is in some doubt; see the notes after the results.", "values": {"mean_surface_energy_J_per_m2": 1.12, "work_function_eV": [2.78, 3.24], "mean_tensile_surface_stress_averaged_over_directions_N_per_m": 0.9, "outer_atoms_move_out_from_slab_middle_A": [{"Gd": -0.02}, {"Mg": -0.12}], "moment_within_spheres_of_topmost_atoms_μB": [{"Gd": 7.53}, {"Gd": 7.31}], "their_moment_within_spheres_in_the_crystal_μB": [{"Gd": 7.43}, {"Gd": 7.43}]}, "structure": {"cell": {"a": 7.333}, "sites": [["Gd", "4a", 0, 0, 0], ["Mg", "4b", 0.5, 0.5, 0.5], ["Mg", "8c", 0.25, 0.25, 0.25]], "relaxed_in": "r²SCAN", "starting_structure": "a measured one from the Crystallography Open Database", "slab": {"atoms": 16, "thickness_A": 16.9, "surface_cell": {"a": 5.19, "b": 5.19, "gamma": 120.0}}}, "ground_state": {"method": "r²SCAN", "program": "dft", "energy_above_hull_meV_per_atom": 17, "magnetic_order": "antiferromagnetic"}, "notes_on_the_results": {"notes": ["Another cut of this face gives 1.12 J/m².", "The remaining notes are on the crystal's structure and ground state.", "The crystal lies 17 meV per atom above another structure of this formula, one built by analogy with a form of TmMg₃, in space group Pm-3m.", "In its magnetic order, a distortion strains the crystal by up to 0.3%, which is averaged out in the structure that is given."]}, "run_times": {"this_property": ["The learned potential PET-OMat, first guess at the structure, which DFT may not use (8 atoms): 8 s on 4 vCPUs (AMD EPYC).", "The learned potential PET-OMat, screening and relaxations of candidate slabs, 3 runs (at most 96 atoms): from 25 s (1 face) to 63 s (8 faces) on 16 vCPUs (AMD EPYC), summing to 1.9 min.", "r²SCAN relaxation in a fixed cell, 4 runs (spin-polarised, cell with vacuum): from 37 s (16 atoms, 49 k-points, 4 steps) to 1.8 min (32 atoms, 35 k-points, 5 steps) on 16 vCPUs (AMD EPYC), summing to 4.2 min.", "r²SCAN single point, 8 runs (spin-polarised): from 15 s (8 atoms, 968 k-points) to 2.9 min (32 atoms, 77 k-points, cell with vacuum) on 16 vCPUs (AMD EPYC), summing to 10 min.", "Together these used 4.4 vCPU-hours.", "These runs were for 4 cuts of its faces together."]}}